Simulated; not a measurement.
{"formula": "Ba3MgNb2O9", "space_group": "P-3m1", "property": "relaxed structure and ground state", "method": {"name": "r²SCAN+rVV10", "program": "dft", "in_general": "The crystal is relaxed with density functional theory in a plane-wave PAW code, using r²SCAN+rVV10, with spin. That is r²SCAN, a meta-GGA functional, with the nonlocal rVV10 term for dispersion forces. DFT starts from a learned potential's guess (PET-MAD or PET-OMat) where that lies near the starting structure, and from the starting structure too where the guess goes far. A few collinear magnetic orders are tried wherever a moment survives, and the relaxation keeps the starting symmetry unless such an order lowers it. All this is at 0 K, for perfectly ordered crystals, without zero-point energy, spin–orbit coupling or a Hubbard U."}, "values": {"volume_Å3_per_atom": 13.58, "density_g_per_cm3": 6.25, "formation_energy_eV_per_atom": -3.287, "cohesive_energy_eV_per_atom": 6.47, "band_gap_eV": 3.3, "least_direct_gap_eV": 3.5, "magnetic_order": "none"}, "structure": {"cell": {"a": 5.765, "c": 7.076}, "sites": [["Ba", "1a", 0, 0, 0], ["Ba", "2d", "1/3", "2/3", 0.3335], ["Mg", "1b", 0, 0, 0.5], ["Nb", "2d", "1/3", "2/3", 0.8211], ["O", "3e", 0.5, 0, 0], ["O", "6i", 0.1714, 0.8286, 0.6741]], "relaxed_in": "r²SCAN+rVV10", "starting_structure": "a measured one from the Crystallography Open Database", "before_relaxation": {"space_group": "P-3m1", "cell": {"a": 5.775, "c": 7.088}, "sites": [["Ba", "1a", 0, 0, 0], ["Ba", "2d", "1/3", "2/3", 0.3319], ["Mg", "1b", 0, 0, 0.5], ["Nb", "2d", "1/3", "2/3", 0.8208], ["O", "3e", 0.5, 0, 0], ["O", "6i", 0.1706, 0.8294, 0.6743]]}}, "measured": ["Measured at an unlisted temperature: a = 5.775 Å and c = 7.088 Å (Lufaso, Chemistry of Materials, 2004; COD 4000398). The relaxed volume is 0.5% smaller. In the measured cell, the relaxed fractional coordinates put every atom within 0.02 Å of its measured place."], "notes_on_the_results": {"notes": ["Relaxed Ba₃MgNb₂O₉: space group P-3m1, 15 atoms in the primitive cell, 13.58 Å³ per atom, 6.25 g/cm³", "Neighbours: Ba1 has 12 O (6 at 2.87 and 6 at 2.88 Å) [BaO₁₂ cuboctahedron]. Ba2 has 12 O (6 at 2.88, 3 at 2.89 and 3 at 2.90 Å) [BaO₁₂ cuboctahedron]. Mg has 6 O at 2.11 Å [MgO₆ octahedron]. Nb has 6 O (3 at 1.92 and 3 at 2.09 Å) [NbO₆ octahedron, angles 87 to 93°]. O1 has 2 Nb at 2.09 Å (180° apart) and 4 Ba (2 at 2.88 and 2 at 2.89 Å). O2 has 1 Nb at 1.92 Å, 1 Mg at 2.11 Å and 4 Ba (1 at 2.87, 2 at 2.88 and 1 at 2.90 Å). The shortest Ba–Nb distance is 3.45 Å and Ba–Mg 3.53 Å.", "Formation energy: −3.287 eV per atom, from bcc Ba (space group Im-3m), hcp Mg (space group P6_3/mmc), bcc Nb (space group Im-3m) and O₂ molecules.", "Magnetism: no moments survive from a start with parallel spins.", "Band gap (r²SCAN+rVV10): 3.30 eV, indirect, from A to Γ. The least direct gap is 3.50 eV, at a point near k = (0, 0, 0.1). Here k is in the reciprocal axes of the conventional cell."]}, "run_times": {"this_calculation": ["r²SCAN+rVV10 single point, 2 runs (15 atoms): 12 s (4×4×4 k-mesh, spin-polarised) and 12 s (243 k-points) on 4 vCPUs (Intel Xeon).", "r²SCAN+rVV10 relaxation (15 atoms, 4×4×4 k-mesh, 7 steps): 8 s on 16 vCPUs (Intel Xeon).", "r²SCAN+rVV10 single point with band energies, 3 runs (15 atoms, 4×4×4 k-mesh): from 8 s (bands at 7 k-points) to 13 s (bands at 39 k-points) on 4 vCPUs (Intel Xeon), summing to 30 s.", "Together these used 5.7 vCPU-minutes."]}}